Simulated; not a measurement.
{"formula": "Li4Ca(BO3)2", "space_group": "Pnnm", "property": "point defect", "of": {"defect": "O vacancy", "site": ["O", "4g", 0.0711, 0.6499, 0]}, "method": {"name": "r²SCAN supercell at one k-point, searched from several starting structures in PBEsol, corrected for its size, and set against HSE06's band edges", "program": "VASP 6.6.1, with our DFT code for the band edges and the permittivity, and pydefect 0.10.1 for the correction", "known_error": "Seven anion vacancies' levels were 0.6 eV from measured ones on average; formation energies were 0.5 eV off for Schottky and Frenkel pairs, nearly all in halides, and a like calculation of neutral oxygen vacancies was 0.8 eV off."}, "notes": ["The remaining notes are on the crystal's structure and ground state.", "The gap in r²SCAN is typically 20 to 30% too narrow, by our tests."], "caution": "Some of these results are doubtful; see the notes after them.", "structure": {"cell": {"a": 8.055, "b": 9.211, "c": 3.464}, "sites": [["Li", "4g", 0.169, 0.4523, 0], ["Li", "4g", 0.4854, 0.8019, 0], ["Ca", "2a", 0, 0, 0], ["B", "4g", 0.2274, 0.7098, 0], ["O", "4g", 0.0711, 0.6499, 0], ["O", "4g", 0.2526, 0.8584, 0], ["O", "4g", 0.3647, 0.6188, 0]], "relaxed_in": "r²SCAN", "starting_structure": "a calculated one from the Materials Project"}, "values": {"host_band_gap_eV": 6.68, "stable_charges": [2, 1, 0], "further_charges_may_be_stable": true, "transition_levels": [{"charges": "+2/+1", "above_valence_band_eV": 3.02, "below_conduction_band_eV": 3.66}, {"charges": "+1/0", "above_valence_band_eV": 3.37, "below_conduction_band_eV": 3.31}], "formation_energy_with_fermi_level_at_valence_band_top_eV": {"+2": -4.84, "+1": -1.82, "0": 1.55}, "formation_energy_with_fermi_level_in_mid_gap_eV": 1.52, "growth_for_these_energies": {"favours_the_defect": "most", "chemical_potentials_from_elements_at_0_K_eV": {"O": -5.01}, "in_equilibrium_with": ["solid Li₃BO₃ from the Materials Project", "solid CaB₆ from the Materials Project", "solid CaO from the Materials Project"]}, "opposite_growth": {"chemical_potentials_from_elements_at_0_K_eV": {"O": -1.1}, "in_equilibrium_with": ["O₂ gas at 1000 K and 1 bar"], "adds_to_formation_energy_eV": 3.91}, "unpaired_electrons": {"+2": 0, "+1": 1, "0": 0}, "capture_of_a_carrier": {"charge_before": 0, "captures": "hole", "zero_phonon_line_eV": 3.37, "relaxation_energy_eV": 1.47, "mean_phonon_energy_meV": 97, "huang_rhys_factor": 15.1, "classical_barrier_to_nonradiative_capture_eV": 0.61, "emission_peak_if_radiative_eV": 1.9, "emission_width_at_300_K_eV": 0.91}}, "ground_state": {"method": "r²SCAN", "program": "our DFT code", "energy_above_hull_meV_per_atom": 0, "magnetic_order": "none"}, "notes_on_the_results": {"notes": ["Charges from +2 to 0 were calculated, in a supercell of 104 atoms whose images lie 10.6 Å apart. There, at one mean-value k-point, away from Γ, VASP relaxed eight defect structures with PBEsol, and then, with r²SCAN, the best at each charge that the defect held. A relaxation stops, often at its first step in the second functional, once it is predicted to gain under 4 meV more in the first or 8 meV in the second, and that gain is counted. One that runs out of steps may have up to 50 meV left. The size correction (after Kumagai and Oba) uses a static permittivity of 5.6 to 11.6 by axis. Of three sites it is on the one that is lowest at a charge of +2, by 0.06 and 0.11 eV in PBEsol. Its other charges were started only there, and on another site its levels may differ.", "Aligned by the mean electrostatic potential, HSE06's valence-band top lies 0.86 eV below r²SCAN's, and its conduction-band bottom 0.32 eV above r²SCAN's, whose gap is 5.50 eV with the supercell's settings. Unless it is said below, a deep level stays put while those edges move, so its depth changes by that edge's shift.", "At a charge of +2, one Li atom nearby moves 1.3 Å away from the site, and then has 3 O at 1.91 to 2.10 Å. At a charge of +1, with one unpaired electron and 80% of the atoms' spin on one B and two O, its nearest B (at first 1.37 Å away) moves about 0.05 Å outwards. At a charge of 0, its nearest B (at first 1.37 Å away) moves about 0.1 Å inwards.", "At a charge of 0 the defect can capture a hole from the valence-band top, which frees 3.37 eV. The atoms then move, by 1.7 amu^½ Å in mass-weighted distance, and give 1.47 eV to phonons, so the emission peaks at 1.90 eV. Of that relaxation, 0.50 eV is the correction for the cell's size, mostly for the ions' polarisation beyond it. The motion and its forces are only those within the cell. By the forces that set off that motion, the phonons' mean energy is 97 meV, and so the Huang–Rhys factor is 15. That makes the band 0.89 eV wide at half its height in the cold, and 0.91 eV at 300 K. The two states' parabolas cross 0.61 eV up, which is the classical barrier to capture without light. Any error in HSE06's gap passes into these energies. Stiff modes rule the phonons' mean energy, so the Huang–Rhys factor is a lower bound. The hole is taken from its band's edge, though by this method it first traps itself in this crystal, by 1.09 eV, which would lower the zero-phonon line by as much. In our tests in GaN, this method's emission peaks were 0.15 to 0.9 eV too low.", "No run was made at a negative charge, since the search stops where PBEsol shows no level of the defect's own for more electrons, so such a state isn't ruled out.", "O₂ is taken as no richer than at 1000 K and 1 bar, and all else is at 0 K. With the Fermi level less than 2.42 eV above the valence-band top its energy is below zero, so it would form until it had pushed the Fermi level back.", "Only the nearest neighbours are listed, so longer bonds may be left out. HSE06 often makes so wide a gap too narrow, by a few tenths of an eV or, in the widest, by over 2 eV, so levels may lie further from one edge or both than is given, and one just inside the true gap may be missed. The edges' error also passes into the formation energies of charged states, and of those with a shallow or localised carrier."]}, "run_times": {"this_property": ["Our DFT code, r²SCAN single point (26 atoms, 40 k-points): 9 s on 4 vCPUs (Intel Xeon).", "Our DFT code, HSE06 single point with band energies (26 atoms, 24 k-points, bands at 1 k-point): 60 s on 16 vCPUs (Intel Xeon).", "Our DFT code, r²SCAN single point with band energies (26 atoms, 108 k-points, bands at 4 k-points): 11 s on 4 vCPUs (Intel Xeon).", "Our DFT code, r²SCAN DFPT Γ-point phonons, permittivity and Born charges with their ground state (26 atoms, 40 k-points, further k-points of its own for the field's response): 39 s on 16 vCPUs (AMD EPYC).", "pydefect, finite-size charge corrections, 10 runs: 2 to 3 s each on 4 vCPUs, summing to 22 s.", "Its runs, timed or not, include those on the perfect crystal, and any on an element, but not those behind its hull of competing phases."]}}